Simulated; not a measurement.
{"formula": "CmO2", "space_group": "Fm-3m", "property": "relaxed structure and formation energy", "method": {"name": "r²SCAN", "program": "dft", "known_error": "On compounds of Pa to Cm in our tests, with or without rVV10, it missed over 50 measured formation enthalpies by 0.07 to 0.08 eV per atom and 147 volumes by 2.2% on average."}, "notes": ["DFT took every step of the relaxation. No distortion of lower symmetry was looked for, except any that an order of spins or orbitals brings, so the crystal may be unstable against one.", "The values with spin–orbit coupling rest on a further run, with no atom moved and the spins started along c. All the others leave it out. With Pa to Cm we haven't tested the coupling's effect on the formation energy, which can differ much between functionals.", "The hull is built from a list of measured and predicted phases of these elements, in the same method. Most of those were relaxed by a learned potential and then loosely by DFT, which in a few left the potential's cell as it was.", "In our tests the cohesive energies of Th to Cm missed by up to 1 eV per atom.", "The density takes Cm's mass number as 247.", "The states at the Fermi level are averaged over about 0.1 eV.", "Nearly all the compounds of Cm from which the hull is built are copies of like elements' compounds, so a missing competing phase is likelier than usual.", "A partly filled 5f shell has several states in r²SCAN, and a calculation can end in one that is up to 0.1 eV per atom above the lowest, with another gap and another ranking of the magnetic orders.", "The moments on curium are the spins alone, without the orbital moment, which opposes the spin and is usually as large or larger. The real moments on curium, and their order, may be quite different, or they may vanish.", "Curium has no stable isotope, so this crystal is radioactive.", "r²SCAN can choose the wrong magnetic order in a metal."], "caution": "Some of these results are doubtful; see the notes after them.", "structure": {"cell": {"a": 5.42}, "sites": [["Cm", "4a", 0, 0, 0], ["O", "8c", 0.25, 0.25, 0.25]], "relaxed_in": "r²SCAN", "before_relaxation": {"source": "a measured one from the Crystallography Open Database", "space_group": "Fm-3m", "cell": {"a": 5.372}, "sites": [["Cm", "4a", 0, 0, 0], ["O", "8c", 0.25, 0.25, 0.25]]}}, "values": {"formation_energy_eV_per_atom": -3.026, "energy_above_hull_meV_per_atom": 0, "cohesive_energy_eV_per_atom": 6.18, "band_gap_eV": 0.0, "states_at_fermi_level_per_eV_per_atom": 0.64, "unenhanced_sommerfeld_coefficient_mJ_per_K2_per_mol_of_atoms": 1.51, "density_g_per_cm3": 11.64, "volume_Å3_per_atom": 13.27, "magnetic_order": "ferromagnetic", "kind_of_order_is_decided_in_this_method": true, "net_moment_μB_per_formula_unit": 6.0, "formation_energy_with_spin_orbit_eV_per_atom": -3.079, "band_gap_with_spin_orbit_eV": 0.0, "states_at_fermi_level_with_spin_orbit_per_eV_per_atom": 0.6, "dimensions_of_bonding": 3, "is_polar": false, "nearest_neighbours_Å": {"Cm–O": 2.35}, "neighbours": {"Cm": "8 O at 2.35 Å [CmO₈ cube]", "O": "4 Cm at 2.35 Å"}, "shortest_distances_of_other_pairs_Å": {"Cm–Cm": 3.83}, "lowest_mixture_of_other_formulas": [{"formula": "Cm17O32", "space_group": "P-1", "share_of_atoms": 0.961, "formation_energy_eV_per_atom": -3.137, "structure_is_by_analogy": true}, {"formula": "O2", "space_group": "C2/m", "share_of_atoms": 0.039, "formation_energy_eV_per_atom": -0.028, "structure_is_from": "the Materials Project"}], "energy_above_that_mixture_meV_per_atom": -11}, "measured": ["Measured at an unlisted temperature: a = 5.372 Å (Wyckoff, Crystal Structures, volume 1, 1963; COD 9009009). The relaxed volume is 2.7% larger."], "notes_on_the_results": {"notes": ["The formation energy is relative to antiferromagnetic distorted double hcp Cm and O₂ molecules.", "Another structure of this formula, one built by analogy with a form of NdO₂, in space group C2/m, lies 81 meV per atom above the crystal.", "The relaxed crystal is itself among the listed phases, and the Materials Project or the COD lists a sample in its space group.", "r²SCAN puts the filled 5f levels of curium too high and the empty ones too low, which can close a gap, and then makes its magnetic order unreliable. Such salts are usually insulators, so the real crystal may well have a gap."]}, "run_times": {"relaxation_and_ground_state": ["r²SCAN single point, 9 runs (spin-polarised): from 2 s (3 atoms, 6×6×6 k-mesh) to 29 s (12 atoms, 256 k-points, light settings) on 4 vCPUs, summing to 1.7 min.", "r²SCAN single point (12 atoms, 216 k-points, spin-polarised, light settings): 3 s on one H100 GPU.", "r²SCAN single point, 2 runs (12 atoms, spin-polarised): 14 s (588 k-points) and 19 s (675 k-points) on 16 vCPUs (Intel Xeon).", "r²SCAN relaxation, 2 runs (spin-polarised): 18 s (3 atoms, 1,024 k-points, 5 steps) and 56 s (6 atoms, 500 k-points, 6 steps) on 4 vCPUs (Intel Xeon 6975P-C).", "r²SCAN relaxation, 2 runs (spin-polarised): 11 s (3 atoms, 17×17×17 k-mesh, 4 steps) and 32 s (12 atoms, 256 k-points, 5 steps) on 16 vCPUs (Intel Xeon).", "r²SCAN relaxation (12 atoms, 256 k-points, spin-polarised, 7 steps): 14 s on one H100 GPU.", "r²SCAN single point with band energies (3 atoms, 17×17×17 k-mesh, bands at 177 k-points, spin-polarised): 4 s on one H100 GPU.", "r²SCAN single point with band energies, 2 runs (3 atoms, 17×17×17 k-mesh, spin-polarised): 7 s (bands at 31 k-points) and 43 s (bands at 15 k-points) on 4 vCPUs.", "r²SCAN single point with density of states (3 atoms, 15×15×15 k-mesh, spin-polarised): 25 s on 4 vCPUs (Intel Xeon Platinum 8259CL).", "r²SCAN+SOC single point with density of states (3 atoms, 15×15×15 k-mesh): 33 s on 16 vCPUs (Intel Xeon).", "Together these used 46 vCPU-minutes and 20 s of an H100."]}}